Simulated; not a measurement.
{"series": "Core levels after a step on α-cristobalite SiO₂(101) with 4.9 single silanols per nm²: first SiH₃(NiPr₂) binds at O–H and loses NiPr₂ as HNiPr₂; and in this step HY replaces the grafted group's H with Y, releasing H₂", "what_changes": "the molecule HY", "about": "These values are gathered from the members' own records, and the series may have further members that aren't given here. A pair of members is compared in the methods that have both. The methods disagree on it if two put it in opposite orders, each by more than any stated margin, and it's otherwise too close to tell if one is within that margin. Signs are counted likewise. A percentage is null where the mean size is within the margin. Agreement between methods doesn't show that they're right.", "quantities": [{"quantity": "Si 2p3/2 binding energy from the clean face's vacuum level, in eV", "methods_and_checks": ["Plane-wave PAW DFT in VASP 6.6.1, as the difference of total energies with and without a core hole, corrected on a surface for the hole's periodic images. Each functional takes the same structure, which r²SCAN+rVV10 in our DFT code relaxed, mostly from a learned potential's proposal. Each element's binding energies are tied to one measured line, so the functionals' agreement on their size shows little, and it's their changes between members that test them. The runs have a frozen core, and on our test molecules r²SCAN's 2p shifts of Al, Si, P and S were on average 6 to 7% larger than all-electron PySCF's, by up to 0.6 eV, and some metals' were off by as large a share or more. A small shift whose initial- and final-state parts nearly cancel can be off by a larger one. A member with unlike atoms of an element gives the sort that its note names. Unless the quantity names an element, that atom can be of another element from one member to the next, as the one that binds comes first. Outside metals each face has its own zero, its vacuum level, so a change of binding energy between faces includes that of their potentials, and spectra wouldn't show it as it stands. Members can differ in their site and coverage, and their own records have the known errors."], "members": [{"member": "H₂O₂", "note": "2p3/2 of Si in H3O2Si, bonded to 2 H and O, and to O of the surface; its sort is unchecked against measurements", "r²SCAN": 107.8, "HSE06": 107.85, "PBEsol": 107.66}, {"member": "N₂H₄", "note": "2p3/2 of Si in H5N2Si, bonded to 2 H and N, and to O of the surface; its sort is unchecked against measurements", "r²SCAN": 107.43, "HSE06": 107.47, "PBEsol": 107.3}], "agreement": {"margin": 0.1, "all methods": {"on_each_member's_sign": {"agree": 2, "disagree": 0}, "on_each_pair's_order": {"agree": 1, "disagree": 0}}, "HSE06 against r²SCAN": {"on_each_member's_sign": {"agree": 2, "disagree": 0}, "on_each_pair's_order": {"agree": 1, "disagree": 0}, "mean_difference": 0.045, "mean_absolute_difference_as_percent_of_the_mean_size": 0.0, "mean_absolute_difference_in_changes_between_members_as_percent_of_their_mean_size": 2.7}, "PBEsol against r²SCAN": {"on_each_member's_sign": {"agree": 2, "disagree": 0}, "on_each_pair's_order": {"agree": 1, "disagree": 0}, "mean_difference": -0.135, "mean_absolute_difference_as_percent_of_the_mean_size": 0.1, "mean_absolute_difference_in_changes_between_members_as_percent_of_their_mean_size": 2.7}}}, {"quantity": "shift from the substrate's own line, of a surface atom that the species has changed, in eV", "methods_and_checks": ["Plane-wave PAW DFT in VASP 6.6.1, as the difference of total energies with and without a core hole, corrected on a surface for the hole's periodic images. Each functional takes the same structure, which r²SCAN+rVV10 in our DFT code relaxed, mostly from a learned potential's proposal. Each element's binding energies are tied to one measured line, so the functionals' agreement on their size shows little, and it's their changes between members that test them. The runs have a frozen core, and on our test molecules r²SCAN's 2p shifts of Al, Si, P and S were on average 6 to 7% larger than all-electron PySCF's, by up to 0.6 eV, and some metals' were off by as large a share or more. A small shift whose initial- and final-state parts nearly cancel can be off by a larger one. A member with unlike atoms of an element gives the sort that its note names. Unless the quantity names an element, that atom can be of another element from one member to the next, as the one that binds comes first. Outside metals each face has its own zero, its vacuum level, so a change of binding energy between faces includes that of their potentials, and spectra wouldn't show it as it stands. Members can differ in their site and coverage, and their own records have the known errors."], "members": [{"member": "H₂O₂", "note": "1s of surface O bonded to Si, and to Si of the species; its sort is unchecked against measurements", "r²SCAN": 0.08, "HSE06": 0.06, "PBEsol": 0.08}, {"member": "N₂H₄", "note": "1s of surface O bonded to Si, and to Si of the species; its sort is unchecked against measurements", "r²SCAN": -0.14, "HSE06": -0.17, "PBEsol": -0.13}], "agreement": {"margin": 0.1, "all methods": {"on_each_member's_sign": {"agree": 1, "disagree": 0, "too_close_to_tell": 1}, "on_each_pair's_order": {"agree": 1, "disagree": 0}}, "HSE06 against r²SCAN": {"on_each_member's_sign": {"agree": 1, "disagree": 0, "too_close_to_tell": 1}, "on_each_pair's_order": {"agree": 1, "disagree": 0}, "mean_difference": -0.025, "mean_absolute_difference_as_percent_of_the_mean_size": 22.7, "mean_absolute_difference_in_changes_between_members_as_percent_of_their_mean_size": 4.5}, "PBEsol against r²SCAN": {"on_each_member's_sign": {"agree": 1, "disagree": 0, "too_close_to_tell": 1}, "on_each_pair's_order": {"agree": 1, "disagree": 0}, "mean_difference": 0.005, "mean_absolute_difference_as_percent_of_the_mean_size": 4.5, "mean_absolute_difference_in_changes_between_members_as_percent_of_their_mean_size": 4.5}}}]}